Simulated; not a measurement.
{"formula": "KSrScSi2O7", "space_group": "P2_1/c", "property": "refractive index and optical absorption", "method": {"name": "r²SCAN by independent particles, moved to HSE06's gap, without excitons, local fields, phonons or spin–orbit coupling", "program": "dft", "known_error": "In our tests on 54 crystals with direct gaps over 1.2 eV, it missed the refractive index measured below the gap by 3% on average, while Abbe numbers were about a quarter too high, and absorption near the edge was often only half the measured."}, "notes": ["The onsets share the error of HSE06's gap. In our tests on 19 crystals other than halides to which it gave over 6 eV, HSE06 missed the measured gap, mostly an edge of absorption, by 0.65 eV on average, and was usually too narrow.", "The remaining notes are on the crystal's structure and ground state.", "The gap in r²SCAN is typically 20 to 30% too narrow, by our tests."], "values": {"refractive_index_at_long_wavelengths": 1.7, "electronic_permittivity": 2.9, "refractive_index_at_589_nm": 1.72, "refractive_index_at_589_nm_by_polarisation": {"nearly perpendicular to the ab plane": 1.7, "along b": 1.72, "at 5° from a": 1.74}, "birefringence_at_long_wavelengths": 0.03, "birefringence_at_589_nm": 0.032, "abbe_number": 57, "onset_of_direct_absorption_at_1_per_μm_eV": 6.97, "onset_above_band_gap_eV": 0.22, "onset_of_direct_absorption_at_10_per_μm_eV": 7.11, "direct_absorption_at_589_nm_per_μm": 0, "efficiency_of_an_ideal_solar_cell_0.5_μm_thick_by_direct_absorption_percent": 0.0}, "structure": {"cell": {"a": 9.448, "b": 5.482, "c": 13.693, "beta": 117.5}, "sites": [["K", "4e", 0.0091, 0.2323, 0.1397], ["Sr", "4e", 0.4713, 0.2297, 0.3258], ["Sc", "4e", 0.266, 0.2356, 0.5238], ["Si", "4e", 0.1677, 0.7424, 0.1431], ["Si", "4e", 0.3309, 0.7216, 0.3834], ["O", "4e", 0.0207, 0.2328, 0.4403], ["O", "4e", 0.1754, 0.7004, 0.7649], ["O", "4e", 0.2629, 0.011, 0.6527], ["O", "4e", 0.2637, 0.5344, 0.622], ["O", "4e", 0.3078, 0.0598, 0.9102], ["O", "4e", 0.3275, 0.5904, 0.9724], ["O", "4e", 0.4843, 0.7482, 0.3602]], "relaxed_in": "r²SCAN", "starting_structure": "a measured one from the Crystallography Open Database"}, "ground_state": {"method": "r²SCAN", "program": "dft", "energy_above_hull_meV_per_atom": 0, "magnetic_order": "none"}, "notes_on_the_results": {"notes": ["Every transition is moved up by 1.09 eV, which makes the least direct gap 6.75 eV, as in HSE06. That is also its band gap.", "The transition across r²SCAN's least direct gap, at Γ, is forbidden or nearly so: its Kane energy 2|p|²/m is under 0.01 eV. The first transition at that point whose mean Kane energy is 1 eV or more lies 0.38 eV higher.", "Some polarisation reaches 1 per μm at 6.93 eV, and at 7.07 eV all of them do, a spread of 0.14 eV. The first polarisation lies at 4° from a and the last nearly perpendicular to the ab plane, 89° apart.", "Up to 14 eV, the mean ε₂, smoothed by 0.1 eV, has peaks of 2.8 at 7.5 eV and 3.5 at 10.0 eV."]}, "run_times": {"this_property": ["HSE06 single point with band energies (48 atoms, 12 k-points, bands at 6 k-points): 45 s on 16 vCPUs (AMD EPYC).", "r²SCAN single point with independent-particle optics (48 atoms, 30 k-points, 347 bands, k·p interpolation between the k-points): 62 s on 16 vCPUs (AMD EPYC).", "r²SCAN single point with independent-particle optics (48 atoms, 30 k-points, 1 k-point for the optics, 135 empty bands): 28 s on 16 vCPUs (AMD EPYC).", "Together these used 36 vCPU-minutes."]}}